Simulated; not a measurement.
{"formula": "Zr3Au4Sn4", "space_group": "I-42m", "property": "Mössbauer parameters", "of": {"nucleus": "119Sn"}, "method": {"name": "r²SCAN", "program": "dft", "known_error": "In our tests its isomer shifts missed 27 measured ones by 0.12 mm/s on average, and its splittings were typically a quarter off, and too large for tin(II)."}, "notes": ["The parameters are for atoms at rest. Velocities are for the γ ray of 23.87 keV. The splitting has the sign of eQVzz, for the excited level's tabulated quadrupole moment Q of −132 mb (Stone, IAEA, INDC(NDS)-0833, 2021). A site's number counts its element's sites in the structure's order.", "The isomer shift is against CaSnO₃ or SnO₂, from the density at the nucleus by a straight line that is fitted to the measured shifts of 27 sites. How well it ranks similar crystals hasn't been tested.", "Spin–orbit coupling is left out, which can move the gradients at and beside Au and Sn. In our tests it moved some heavy elements' by next to nothing, and Bi's in Bi₂Se₃ by over half.", "The remaining notes are on the crystal's structure and ground state.", "In an intermetallic compound, boride, carbide or silicide of a transition metal, the gap in r²SCAN can be too wide as well as too narrow."], "values": {"sites": {"Sn1": {"isomer_shift_mm_per_s": 1.7, "quadrupole_splitting_mm_per_s": -0.99, "Vzz_1e21_V_per_m2": 12.0, "asymmetry": 0.02, "Vzz_axis": "at right angles to c"}, "Sn2": {"isomer_shift_mm_per_s": 1.7, "quadrupole_splitting_mm_per_s": 0.98, "Vzz_1e21_V_per_m2": -11.0, "asymmetry": 0.65, "Vzz_axis": "at right angles to c"}}, "mean_isomer_shift_mm_per_s": 1.7}, "structure": {"cell": {"a": 6.448, "c": 12.866}, "sites": [["Zr", "2a", 0, 0, 0], ["Zr", "4d", 0, 0.5, 0.25], ["Au", "8i", 0.2394, 0.2394, 0.1274], ["Sn", "4c", 0, 0.5, 0], ["Sn", "4e", 0, 0, 0.2651]], "relaxed_in": "r²SCAN", "starting_structure": "a calculated one from the Open Quantum Materials Database"}, "ground_state": {"method": "r²SCAN", "program": "dft", "energy_above_hull_meV_per_atom": 0, "magnetic_order": "none"}, "notes_on_the_results": {"notes": ["By Löwdin's projections, Sn1's valence shell holds 1.51 s and 3.15 p electrons, of which the p orbital along the axis of Vzz holds 0.96 electrons, and the two across it 1.10 each on average; Sn2's valence shell holds 1.50 s and 3.15 p electrons, of which the p orbital along the axis of Vzz holds 1.14 electrons, and the two across it 1.00 each on average. These counts move charge from anions to cations, so they compare only between sites with like neighbours, and to about 0.03 electron. In our tests an imbalance of under 0.2 electron followed the gradient poorly. In a few test crystals an s electron was worth about +3.6 mm/s of shift, and a p electron −0.4."]}, "run_times": {"this_property": ["r²SCAN single point with electric field gradients (11 atoms, 147 k-points): 15 s on 4 vCPUs (AMD EPYC).", "r²SCAN single point (11 atoms, 147 k-points): 20 s on 4 vCPUs (AMD EPYC).", "Together these used 2.3 vCPU-minutes."]}}